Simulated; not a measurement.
{"formula": "PbTe", "space_group": "Cmcm", "property": "band gap under pressure", "method": {"name": "r²SCAN+rVV10, from cells of slightly less and more volume with the shape and atoms relaxed, at 0 K", "program": "dft", "known_error": "In our tests of r²SCAN on nine mostly stiff crystals without moments, the gap's dE/d ln V was on average 1.0 eV from the measured one and its dE/dP 7 meV per GPa, though a soft crystal's error per GPa can be many times that."}, "notes": ["Its molecules, chains or layers are only weakly bound to one another, so the modulus, and any slope per GPa, is rough.", "The remaining notes are on the crystal's structure and ground state.", "The ground state's two gaps alone don't show whether spin–orbit coupling has inverted the bands.", "Without spin–orbit coupling, the gap in r²SCAN+rVV10 of a compound of Pb, Bi or Po can be far wider than the real one, as it is in PbTe and Bi₂Te₃.", "With spin–orbit coupling a gap in r²SCAN+rVV10 is usually too narrow, unless the bands are inverted, so it needn't be nearer the real one than the gap without."], "caution": "Some of these results are doubtful; see the notes after them.", "structure": {"cell": {"a": 4.529, "b": 12.696, "c": 4.702}, "sites": [["Pb", "4c", 0, 0.1312, 0.25], ["Te", "4c", 0, 0.3682, 0.25]], "relaxed_in": "r²SCAN+rVV10", "starting_structure": "a calculated one from the Alexandria database"}, "values": {"gap_slope_with_pressure_meV_per_GPa": -82.2, "gap_slope_with_log_volume_eV": 2.4, "least_direct_gap_slope_with_log_volume_eV": 2.77, "hydrostatic_bulk_modulus_GPa": 29.1}, "measured": ["Measured on PbTe (NaCl-type, Fm-3m): bulk modulus 39.76 GPa (298 K, adiabatic).", "Measured on PbTe (rock salt, Fm-3m): bulk modulus 45.6 GPa (0 K, ultrasonic wave velocity in single crystal).", "Measured on PbTe (rock-salt, Fm-3m): bulk modulus 41 GPa.", "Measured on PbTe (Fm-3m): pressure slope of the gap -70 meV/GPa."], "ground_state": {"method": "r²SCAN+rVV10", "program": "dft", "energy_above_hull_meV_per_atom": 49, "band_gap_eV": 0.85, "band_gap_with_spin_orbit_eV": 0.18, "magnetic_order": "none"}, "notes_on_the_results": {"notes": ["With 2% less and more volume (steps of 0.02 in ln V), and the shape and atoms relaxed, the pressure changes by +0.63 and −0.53 GPa, which is a bulk modulus of 29.1 GPa. Each 1% of volume changes a by 0.27%, b by 0.58% and c by 0.16%.", "The r²SCAN+rVV10 gap changes by −44 meV when squeezed and by +52 meV when stretched, so dE/d ln V is 2.40 eV and dE/dP is −82.2 meV per GPa.", "The least direct gap changes by −52 meV when squeezed and by +58 meV when stretched, so its dE/d ln V is 2.77 eV and its dE/dP is −95.0 meV per GPa.", "Its elastic constants didn't settle whether the structure is mechanically stable, and these results are for it with its symmetry kept.", "Spin–orbit coupling more than halves the gap in r²SCAN+rVV10, so these values, which leave it out, may be far off.", "The remaining notes are on the crystal's structure and ground state.", "The crystal lies 49 meV per atom above another structure of this formula, a measured one (COD 9011358) in space group Fm-3m."]}, "run_times": {"this_property": ["r²SCAN+rVV10 relaxation in a fixed cell, 6 runs (4 atoms, 270 k-points): from 11 s (1 step) to 20 s (4 steps) on 4 vCPUs (Intel Xeon), summing to 97 s.", "r²SCAN+rVV10 single point with band energies, 3 runs (4 atoms, 200 k-points, bands at 54 k-points): 11 to 12 s each on 4 vCPUs (Intel Xeon), summing to 34 s.", "Together these used 8.7 vCPU-minutes."]}}